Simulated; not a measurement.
{"formula": "BiScUO6", "space_group": "P-31c", "property": "core-level shift in X-ray photoemission", "of": {"line": "O 1s", "reference": "IrO₂, in space group 136"}, "method": {"name": "r²SCAN without spin–orbit coupling, with a core electron taken out of one atom in a supercell of 54 atoms, and the valence electrons relaxed (ΔSCF). Our own script subtracts the reference crystal's result", "program": "VASP 6.6.1, with our DFT code and pydefect 0.10.1 for a charged supercell's images", "known_error": "In our tests on 16 lines of oxides with a gap, 11 shifts were 0.4 to 1.5 eV above the measured ones, by 1.1 on average, and the others, which were Ti's and those of the narrow-gap Bi₂O₂Se, were up to 0.8 below them."}, "notes": ["The hole leaves the supercell charged. The screening part includes a correction of +0.40 eV for its periodic images, with the electrons' permittivity of 5.1 to 5.7 that our DFT code gives in r²SCAN.", "Counted from the valence band's top, as the known error's measurements of such crystals are too, a shift tells as much of that top as of the atom's charge. Counted from the Fermi level, as most spectra are, the line would lie higher by up to that top's real distance from the conduction band. The top is r²SCAN's, whose error differs between kinds of state, so a small shift between two crystals with unlike tops may be the functional's.", "The f states of U are treated as ordinary bands, without spin–orbit coupling or a correction for their correlation. If they lie at the valence band's top, the energy, which is counted from there, is less sure than usual.", "A positive shift is a higher binding energy than the reference's. The initial-state part is from the level's depth in the ground state, and the screening part is positive where the hole is screened less well than in the reference. Satellites, vibrations and surfaces are left out.", "The level's depth is from the crystal's own cell, and the screening part from two runs of the supercell with the same settings, with the hole and without. There the hole's atom is a species of its own, and the others may have softer PAW files.", "The reference was calculated at its measured structure.", "The remaining notes are on the crystal's structure and ground state.", "Where empty 5f levels set the gap, that in r²SCAN can be far narrower than a hybrid functional's, and we haven't tested it against measurement.", "With spin–orbit coupling a gap in r²SCAN is usually too narrow, so it needn't be nearer the real one than the gap without."], "values": {"binding_energy_from_the_valence_band_top_eV": 528.21, "binding_energy_shift_eV": -1.79, "initial_state_part_eV": -2.71, "screening_part_eV": 0.93, "counted_from": "the valence band's top", "reference_counted_from": "the Fermi level"}, "structure": {"cell": {"a": 5.587, "c": 9.634}, "sites": [["Bi", "2b", 0, 0, 0], ["Sc", "2c", "1/3", "2/3", 0.25], ["U", "2d", "2/3", "1/3", 0.25], ["O", "12i", 0.0039, 0.3583, 0.6384]], "relaxed_in": "r²SCAN", "starting_structure": "a calculated one from the Alexandria database"}, "ground_state": {"method": "r²SCAN", "program": "our DFT code", "energy_above_hull_meV_per_atom": 57, "magnetic_order": "none"}, "run_times": {"this_property": ["Our DFT code, r²SCAN DFPT permittivity and Born charges with their ground state (18 atoms, 75 k-points, 144-point k-mesh for the field's response in a reduced basis): 3.8 min on 16 vCPUs (Intel Xeon).", "pydefect, image-charge correction: 1 s on 4 vCPUs (AMD EPYC).", "Its runs, timed or not, include those on its reference."]}}